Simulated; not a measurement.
{"formula": "Au3SbS3", "space_group": "R3c", "property": "point defect", "of": {"defect": "O on S's site"}, "method": {"name": "r²SCAN supercell at one k-point, searched from several starting structures in PBEsol, corrected for its size, and set against HSE06's band edges", "program": "VASP 6.6.1, with our DFT code for the band edges and the permittivity, and pydefect 0.10.1 for the correction"}, "notes": ["Charges from +2 to −2 were calculated, in a supercell of 56 atoms whose images lie 11.0 Å apart. There, at one mean-value k-point, away from Γ, VASP relaxed 18 defect structures with PBEsol, and then, with r²SCAN, the best at each charge that the defect held. A relaxation stops, often at its first step in the second functional, once it is predicted to gain under 4 meV more in the first or 8 meV in the second, and that gain is counted. One that runs out of steps may have up to 50 meV left. The size correction (after Kumagai and Oba) uses a static permittivity of 11.7 to 12.6 by axis.", "O₂ is taken as no richer than at 1000 K and 1 bar, and all else is at 0 K.", "The remaining notes are on the crystal's structure and ground state.", "The gap in r²SCAN is typically 20 to 30% too narrow, by our tests."], "caution": "Some of these results are doubtful; see the notes after them.", "structure": {"cell": {"a": 10.952, "c": 9.267}, "sites": [["Au", "18b", 0.0628, 0.281, 0], ["Sb", "6a", 0, 0, 0.3147], ["S", "18b", 0.2102, 0.4445, 0.831]], "relaxed_in": "r²SCAN", "starting_structure": "a guess, made by putting other elements into another crystal's structure, and relaxing or resizing it with learned potentials"}, "values": {"host_band_gap_eV": 2.01, "stable_charges": [0, -2], "further_charges_may_be_stable": true, "transition_levels": [{"charges": "0/-2", "above_valence_band_eV": 1.97, "below_conduction_band_eV": 0.04}], "formation_energy_with_fermi_level_at_valence_band_top_eV": {"+2": 2.19, "0": 1.35, "-2": 5.29}, "formation_energy_with_fermi_level_in_mid_gap_eV": 1.35, "growth_for_these_energies": {"favours_the_defect": "most", "chemical_potentials_from_elements_at_0_K_eV": {"O": -2.04, "S": -0.17}, "in_equilibrium_with": ["solid Sb₂S₃ from the Materials Project", "solid Sb₂OS₂ from the Materials Project"]}}, "ground_state": {"method": "r²SCAN", "program": "our DFT code", "energy_above_hull_meV_per_atom": 3, "magnetic_order": "none"}, "notes_on_the_results": {"notes": ["Aligned by the mean electrostatic potential, HSE06's valence-band top lies 0.34 eV below r²SCAN's, and its conduction-band bottom 0.13 eV above r²SCAN's, whose gap is 1.54 eV with the supercell's settings. These values leave out spin–orbit coupling, which narrows the ground state's gap by 0.09 eV. Unless it is said below, a deep level stays put while those edges move, so its depth changes by that edge's shift.", "The level (0/−2) is where those two charges cross, but the charge −1 may be stable between them, since no state was found that holds its hole, but with a calculated band mass of 0.7 free-electron masses that would be bound too tightly for a hydrogen-like model. The charge of 0 may not be stable at all, since the state at a charge of −1 may lie lower. No positive state was found to be stable in the gap (though the crossing (+2/0) lies only 0.42 eV inside the valence band).", "At a charge of 0, it has 1 Sb at 2.00 Å and 2 Au at 2.10 Å, where S had 2 Au at 2.32 Å and 1 Sb at 2.53 Å, and lies 0.4 Å off the site. At a charge of −2, it has 1 Sb at 1.96 Å and 2 Au at 2.07 to 2.43 Å, where S had 2 Au at 2.32 Å and 1 Sb at 2.53 Å, and lies 0.5 Å off the site.", "These energies put the crystal 3 meV per atom above its competing phases of other formulas, which is within the functional's error, so it is taken as level with them, which narrows the chemical potentials' range or fixes them.", "These further numbers aren't settled. With a calculated band mass of 0.7 free-electron masses, a hydrogen-like model would bind the hole at a charge of −1 by roughly 0.25 eV, though it doesn't hold for so tight an orbit.", "With the Fermi level at the valence-band top, the formation energy is 3.16 eV at a charge of +1. By these runs that charge is never stable, and in a larger cell the defect may not keep it.", "The level (0/−2) lies inside r²SCAN's own conduction band, and would leave the gap if it moved with that edge to HSE06's. The level (0/−2) lies so near the conduction-band bottom that the charge −2 may not be stable. An electron that might trap itself beside it wasn't sought. Only the nearest neighbours are listed, so longer bonds may be left out.", "The remaining notes are on the crystal's structure and ground state.", "Learned potentials relaxed some other structures of this formula and put them higher, and DFT didn't calculate them, so one may still be lower."], "on_the_method": {"known_error": "This sort of defect wasn't checked systematically, but donors' levels deeper than 0.1 eV were 0.4 eV from measured ones on average, and anion vacancies' 0.6 eV; formation energies were 0.5 eV off for Schottky and Frenkel pairs, nearly all in halides, and a like calculation of neutral oxygen vacancies was 0.8 eV off."}}, "run_times": {"this_property": ["Our DFT code, r²SCAN single point (14 atoms, 54 k-points): 14 s on 4 vCPUs (Intel Xeon).", "Our DFT code, HSE06 single point with band energies (14 atoms, 54 k-points, bands at 4 k-points): 2.9 min on 16 vCPUs (Intel Xeon).", "Our DFT code, r²SCAN single point with band energies (14 atoms, 4×4×4 k-mesh, bands at 4 k-points): 12 s on 4 vCPUs (Intel Xeon).", "Our DFT code, r²SCAN DFPT Γ-point phonons, permittivity and Born charges with their ground state (14 atoms, 54 k-points, further k-points of its own for the field's response): 61 s on 16 vCPUs (AMD EPYC).", "pydefect, finite-size charge corrections, 17 runs: 1 to 3 s each on 4 vCPUs (AMD EPYC), summing to 38 s.", "Its runs, timed or not, include those on the perfect crystal, and any on an element, but not those behind its hull of competing phases."]}}